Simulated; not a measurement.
{"formula": "MnSO4", "space_group": "C2/c", "property": "band gap", "method": {"name": "HSE06, without phonons or spin–orbit coupling", "program": "dft"}, "notes": ["Whether the gap is direct is judged in the zone of the magnetic cell, which is twice as large as the crystal's primitive cell and folds its bands.", "Excitations within a partly filled d shell can absorb light far below this gap.", "The remaining notes are on the crystal's structure and ground state.", "r²SCAN+U can choose the wrong magnetic order, or give one to a crystal that really has none."], "values": {"band_gap_eV": 5.1, "gap_type": "indirect, but nearly direct", "least_direct_gap_eV": 5.12, "sizes_of_the_largest_moments_within_atomic_spheres_μB": {"Mn": 4.24}}, "measured": ["Measured on MnSO4 (Cmcm): ordered moment 4.8 μB (for Mn, 4.2 K, neutron powder diffraction).", "Measured on MnSO4 (CrVO4 type): ordered moment 4.8 μB (for Mn, neutron diffraction)."], "structure": {"cell": {"a": 7.955, "b": 5.357, "c": 7.566, "beta": 97.1}, "sites": [["Mn", "4c", 0.25, 0.25, 0], ["S", "4e", 0, 0.1165, 0.25], ["O", "8f", 0.0083, 0.2719, 0.09], ["O", "8f", 0.1559, 0.0396, 0.7732]], "relaxed_in": "r²SCAN+U (U = 1.7 eV on Mn)", "starting_structure": "a calculated one from the Open Quantum Materials Database"}, "ground_state": {"method": "r²SCAN+U", "program": "dft", "energy_above_hull_meV_per_atom": 85, "band_gap_eV": 4.02, "magnetic_order": "antiferromagnetic"}, "notes_on_the_results": {"notes": ["The remaining notes are on the crystal's structure and ground state.", "The crystal lies 85 meV per atom above another structure of this formula, a measured one (COD 1538523) in space group Cmcm."], "on_the_method": {"known_error": "We have no test on such salts of divalent manganese, and in our tests on ten ionic halides without moments, to which it gave 4 to 6 eV, HSE06 was 1.1 to 2.6 eV narrower than the measured band gap."}}, "run_times": {"this_property": ["HSE06 single point with band energies (24 atoms, 18 k-points, bands at 6 k-points, spin-polarised): 52 s on 16 vCPUs (Intel Xeon)."]}}